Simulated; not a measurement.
{"series": "A film of tetragonal (P4mm) KNbO₃ (001), 17 cation planes thick, at the polar bulk's lattice, between Ru-ended RuAl(001) electrodes", "what_changes": "the film's endings", "about": "These values are gathered from the members' own records, and the series may have further members that aren't given here. A pair of members is compared in the methods that have both. The methods disagree on it if two put it in opposite orders, each by more than any stated margin, and it's otherwise too close to tell if one is within that margin. Signs are counted likewise. A percentage is null where the mean size is within the margin. Agreement between methods doesn't show that they're right.", "quantities": [{"quantity": "the electron barrier at the top electrode, with the polarisation pointing towards it, with HSE06's band edges, in eV", "methods_and_checks": ["Each is a shorted, periodic stack at 0 K, relaxed in r²SCAN+rVV10 in VASP from one domain, with interfaces that the learned potential PET-MAD proposed. The other methods are single points on that structure. The electrodes are strained onto the film, by amounts and in cells that can differ between members. An alloy is one ordered arrangement. A stack with an electrode of pure Fe, Co or Ni has collinear spin, and any other has no spin, even if it's magnetic. A barrier is the distance from the Fermi level to the film's band edge, extrapolated to its outermost cations along the straight line of the electrostatic potential at its middle's atoms, whose slope is the field. In a polar (001) fluorite that line is fitted with a tail from each face, which falls to 31% a plane, so its field is the one that the middle would have without the faces' distortions. The values with HSE06's edges are r²SCAN+rVV10's, moved by HSE06's shift of the edge in the film's bulk, so for one bulk their changes are r²SCAN+rVV10's own. These ideal interfaces miss our marks against measured ones, which are rough, oxidised and full of defects. Our 52 barriers with HSE06's edges are a mean of 0.6 eV (28%) off, counting three that we couldn't calculate as wholly wrong, and their changes between electrodes 0.47 eV (94%), with 71% of signs right. In GaN the Fermi level always came out too near the valence band, by up to 1.2 eV. In our own tests, HSE06 in the whole stack differed from its edges alone by a mean of 0.15 eV, and by up to 0.7 (25%). An electrode twice as thick moved two stacks' barriers by up to 0.07 eV (3%), and Quantum ESPRESSO matched VASP's PBEsol barriers to a mean of 0.01 eV (under 1%). Faces of nearly the same energy can have very different barriers, and the search can miss a lower one. Between HfO₂, Hf₀.₅Zr₀.₅O₂ and ZrO₂ on one electrode, beyond the usual shift between those films, 30% of the barriers differed by over 0.25 eV (14% of their mean), and the worst by 2.5 eV, which can reverse the change on switching. So such a difference may come from the face that was found, and not from the film or electrode."]}, {"quantity": "the electron barrier at the top electrode, with the polarisation pointing towards it, in eV", "methods_and_checks": ["Each is a shorted, periodic stack at 0 K, relaxed in r²SCAN+rVV10 in VASP from one domain, with interfaces that the learned potential PET-MAD proposed. The other methods are single points on that structure. The electrodes are strained onto the film, by amounts and in cells that can differ between members. An alloy is one ordered arrangement. A stack with an electrode of pure Fe, Co or Ni has collinear spin, and any other has no spin, even if it's magnetic. A barrier is the distance from the Fermi level to the film's band edge, extrapolated to its outermost cations along the straight line of the electrostatic potential at its middle's atoms, whose slope is the field. In a polar (001) fluorite that line is fitted with a tail from each face, which falls to 31% a plane, so its field is the one that the middle would have without the faces' distortions. These ideal interfaces miss our marks against measured ones, which are rough, oxidised and full of defects. Our 52 barriers with HSE06's edges are a mean of 0.6 eV (28%) off, counting three that we couldn't calculate as wholly wrong, and their changes between electrodes 0.47 eV (94%), with 71% of signs right. In GaN the Fermi level always came out too near the valence band, by up to 1.2 eV. In our own tests, HSE06 in the whole stack differed from its edges alone by a mean of 0.15 eV, and by up to 0.7 (25%). An electrode twice as thick moved two stacks' barriers by up to 0.07 eV (3%), and Quantum ESPRESSO matched VASP's PBEsol barriers to a mean of 0.01 eV (under 1%). Faces of nearly the same energy can have very different barriers, and the search can miss a lower one. Between HfO₂, Hf₀.₅Zr₀.₅O₂ and ZrO₂ on one electrode, beyond the usual shift between those films, 30% of the barriers differed by over 0.25 eV (14% of their mean), and the worst by 2.5 eV, which can reverse the change on switching. So such a difference may come from the face that was found, and not from the film or electrode."]}, {"quantity": "the electron barrier at the top electrode, with the polarisation pointing away from it, with HSE06's band edges, in eV", "methods_and_checks": ["Each is a shorted, periodic stack at 0 K, relaxed in r²SCAN+rVV10 in VASP from one domain, with interfaces that the learned potential PET-MAD proposed. The other methods are single points on that structure. The electrodes are strained onto the film, by amounts and in cells that can differ between members. An alloy is one ordered arrangement. A stack with an electrode of pure Fe, Co or Ni has collinear spin, and any other has no spin, even if it's magnetic. A barrier is the distance from the Fermi level to the film's band edge, extrapolated to its outermost cations along the straight line of the electrostatic potential at its middle's atoms, whose slope is the field. In a polar (001) fluorite that line is fitted with a tail from each face, which falls to 31% a plane, so its field is the one that the middle would have without the faces' distortions. The values with HSE06's edges are r²SCAN+rVV10's, moved by HSE06's shift of the edge in the film's bulk, so for one bulk their changes are r²SCAN+rVV10's own. These ideal interfaces miss our marks against measured ones, which are rough, oxidised and full of defects. Our 52 barriers with HSE06's edges are a mean of 0.6 eV (28%) off, counting three that we couldn't calculate as wholly wrong, and their changes between electrodes 0.47 eV (94%), with 71% of signs right. In GaN the Fermi level always came out too near the valence band, by up to 1.2 eV. In our own tests, HSE06 in the whole stack differed from its edges alone by a mean of 0.15 eV, and by up to 0.7 (25%). An electrode twice as thick moved two stacks' barriers by up to 0.07 eV (3%), and Quantum ESPRESSO matched VASP's PBEsol barriers to a mean of 0.01 eV (under 1%). Faces of nearly the same energy can have very different barriers, and the search can miss a lower one. Between HfO₂, Hf₀.₅Zr₀.₅O₂ and ZrO₂ on one electrode, beyond the usual shift between those films, 30% of the barriers differed by over 0.25 eV (14% of their mean), and the worst by 2.5 eV, which can reverse the change on switching. So such a difference may come from the face that was found, and not from the film or electrode."], "members": [{"member": "ending in KO", "note": "It has doubts on the k-mesh. ", "HSE06's edges on r²SCAN+rVV10's line-up": 0.32}, {"member": "ending in NbO₂", "note": "It has doubts on the k-mesh. "}]}, {"quantity": "the electron barrier at the top electrode, with the polarisation pointing away from it, in eV", "methods_and_checks": ["Each is a shorted, periodic stack at 0 K, relaxed in r²SCAN+rVV10 in VASP from one domain, with interfaces that the learned potential PET-MAD proposed. The other methods are single points on that structure. The electrodes are strained onto the film, by amounts and in cells that can differ between members. An alloy is one ordered arrangement. A stack with an electrode of pure Fe, Co or Ni has collinear spin, and any other has no spin, even if it's magnetic. A barrier is the distance from the Fermi level to the film's band edge, extrapolated to its outermost cations along the straight line of the electrostatic potential at its middle's atoms, whose slope is the field. In a polar (001) fluorite that line is fitted with a tail from each face, which falls to 31% a plane, so its field is the one that the middle would have without the faces' distortions. These ideal interfaces miss our marks against measured ones, which are rough, oxidised and full of defects. Our 52 barriers with HSE06's edges are a mean of 0.6 eV (28%) off, counting three that we couldn't calculate as wholly wrong, and their changes between electrodes 0.47 eV (94%), with 71% of signs right. In GaN the Fermi level always came out too near the valence band, by up to 1.2 eV. In our own tests, HSE06 in the whole stack differed from its edges alone by a mean of 0.15 eV, and by up to 0.7 (25%). An electrode twice as thick moved two stacks' barriers by up to 0.07 eV (3%), and Quantum ESPRESSO matched VASP's PBEsol barriers to a mean of 0.01 eV (under 1%). Faces of nearly the same energy can have very different barriers, and the search can miss a lower one. Between HfO₂, Hf₀.₅Zr₀.₅O₂ and ZrO₂ on one electrode, beyond the usual shift between those films, 30% of the barriers differed by over 0.25 eV (14% of their mean), and the worst by 2.5 eV, which can reverse the change on switching. So such a difference may come from the face that was found, and not from the film or electrode."], "members": [{"member": "ending in KO", "note": "It has doubts on the k-mesh. ", "r²SCAN+rVV10": 0.1, "PBEsol": 0.03, "LDA": 0.01, "RPBE": 0.05, "TASK": 0.18}, {"member": "ending in NbO₂", "note": "It has doubts on the k-mesh. ", "r²SCAN+rVV10": 0.5, "PBEsol": 0.33, "LDA": 0.3, "RPBE": 0.36, "TASK": 0.67}], "agreement": {"margin": 0.05, "all methods": {"on_each_member's_sign": {"agree": 1, "disagree": 0, "too_close_to_tell": 1}, "on_each_pair's_order": {"agree": 1, "disagree": 0}}, "PBEsol against r²SCAN+rVV10": {"on_each_member's_sign": {"agree": 1, "disagree": 0, "too_close_to_tell": 1}, "on_each_pair's_order": {"agree": 1, "disagree": 0}, "mean_difference": -0.12, "mean_absolute_difference_as_percent_of_the_mean_size": 40.0, "mean_absolute_difference_in_changes_between_members_as_percent_of_their_mean_size": 25.0}, "LDA against r²SCAN+rVV10": {"on_each_member's_sign": {"agree": 1, "disagree": 0, "too_close_to_tell": 1}, "on_each_pair's_order": {"agree": 1, "disagree": 0}, "mean_difference": -0.145, "mean_absolute_difference_as_percent_of_the_mean_size": 48.3, "mean_absolute_difference_in_changes_between_members_as_percent_of_their_mean_size": 27.5}, "RPBE against r²SCAN+rVV10": {"on_each_member's_sign": {"agree": 1, "disagree": 0, "too_close_to_tell": 1}, "on_each_pair's_order": {"agree": 1, "disagree": 0}, "mean_difference": -0.095, "mean_absolute_difference_as_percent_of_the_mean_size": 31.7, "mean_absolute_difference_in_changes_between_members_as_percent_of_their_mean_size": 22.5}, "TASK against r²SCAN+rVV10": {"on_each_member's_sign": {"agree": 2, "disagree": 0}, "on_each_pair's_order": {"agree": 1, "disagree": 0}, "mean_difference": 0.125, "mean_absolute_difference_as_percent_of_the_mean_size": 41.7, "mean_absolute_difference_in_changes_between_members_as_percent_of_their_mean_size": 22.5}}}, {"quantity": "the upward polarisation in the film's middle, as a share of the bulk's at the same strain, after relaxing from the upward state", "methods_and_checks": ["Each is a shorted, periodic stack at 0 K, relaxed in r²SCAN+rVV10 in VASP from one domain, with interfaces that the learned potential PET-MAD proposed. The other methods are single points on that structure. The electrodes are strained onto the film, by amounts and in cells that can differ between members. An alloy is one ordered arrangement. A stack with an electrode of pure Fe, Co or Ni has collinear spin, and any other has no spin, even if it's magnetic. The barriers' changes on switching also miss our mark. Eight are a mean of 0.7 eV (130%) from measured ones, which is worse than guessing no change. SrRuO₃'s screening length on BaTiO₃ is 2.1 and 3.4 times two measured ones. An electrode twice as thick moved two stacks' changes by 0.05 eV (14 and 10%). Faces of nearly the same energy can have very different barriers, and the search can miss a lower one. Between HfO₂, Hf₀.₅Zr₀.₅O₂ and ZrO₂ on one electrode, beyond the usual shift between those films, 30% of the barriers differed by over 0.25 eV (14% of their mean), and the worst by 2.5 eV, which can reverse the change on switching. So such a difference may come from the face that was found, and not from the film or electrode."], "members": [{"member": "ending in KO", "note": "It has doubts on the k-mesh. ", "r²SCAN+rVV10": 0.88}, {"member": "ending in NbO₂", "note": "It has doubts on the k-mesh. "}]}, {"quantity": "the top electrode's electron barrier with the polarisation pointing away from it, less that with it pointing towards it, in eV", "methods_and_checks": ["Each is a shorted, periodic stack at 0 K, relaxed in r²SCAN+rVV10 in VASP from one domain, with interfaces that the learned potential PET-MAD proposed. The other methods are single points on that structure. The electrodes are strained onto the film, by amounts and in cells that can differ between members. An alloy is one ordered arrangement. A stack with an electrode of pure Fe, Co or Ni has collinear spin, and any other has no spin, even if it's magnetic. A barrier is the distance from the Fermi level to the film's band edge, extrapolated to its outermost cations along the straight line of the electrostatic potential at its middle's atoms, whose slope is the field. In a polar (001) fluorite that line is fitted with a tail from each face, which falls to 31% a plane, so its field is the one that the middle would have without the faces' distortions. A cubic electrode on a perovskite starts from one registry in both polarities, and otherwise each polarity has its own lowest interfaces. A change in their bonding can outweigh the imperfect screening, and reverse the sign. The barriers' changes on switching also miss our mark. Eight are a mean of 0.7 eV (130%) from measured ones, which is worse than guessing no change. SrRuO₃'s screening length on BaTiO₃ is 2.1 and 3.4 times two measured ones. An electrode twice as thick moved two stacks' changes by 0.05 eV (14 and 10%). Faces of nearly the same energy can have very different barriers, and the search can miss a lower one. Between HfO₂, Hf₀.₅Zr₀.₅O₂ and ZrO₂ on one electrode, beyond the usual shift between those films, 30% of the barriers differed by over 0.25 eV (14% of their mean), and the worst by 2.5 eV, which can reverse the change on switching. So such a difference may come from the face that was found, and not from the film or electrode."]}, {"quantity": "the top electrode's effective screening length, in Å", "methods_and_checks": ["Each is a shorted, periodic stack at 0 K, relaxed in r²SCAN+rVV10 in VASP from one domain, with interfaces that the learned potential PET-MAD proposed. The other methods are single points on that structure. The electrodes are strained onto the film, by amounts and in cells that can differ between members. An alloy is one ordered arrangement. A stack with an electrode of pure Fe, Co or Ni has collinear spin, and any other has no spin, even if it's magnetic. A barrier is the distance from the Fermi level to the film's band edge, extrapolated to its outermost cations along the straight line of the electrostatic potential at its middle's atoms, whose slope is the field. In a polar (001) fluorite that line is fitted with a tail from each face, which falls to 31% a plane, so its field is the one that the middle would have without the faces' distortions. The effective screening length is ε₀ times the barrier's change on switching, over the displacement field's. A cubic electrode on a perovskite starts from one registry in both polarities, and otherwise each polarity has its own lowest interfaces. A change in their bonding can outweigh the imperfect screening, and reverse the sign. The barriers' changes on switching also miss our mark. Eight are a mean of 0.7 eV (130%) from measured ones, which is worse than guessing no change. SrRuO₃'s screening length on BaTiO₃ is 2.1 and 3.4 times two measured ones. An electrode twice as thick moved two stacks' changes by 0.05 eV (14 and 10%). Faces of nearly the same energy can have very different barriers, and the search can miss a lower one. Between HfO₂, Hf₀.₅Zr₀.₅O₂ and ZrO₂ on one electrode, beyond the usual shift between those films, 30% of the barriers differed by over 0.25 eV (14% of their mean), and the worst by 2.5 eV, which can reverse the change on switching. So such a difference may come from the face that was found, and not from the film or electrode."]}, {"quantity": "the field along the polarisation, in MV/cm", "methods_and_checks": ["Each is a shorted, periodic stack at 0 K, relaxed in r²SCAN+rVV10 in VASP from one domain, with interfaces that the learned potential PET-MAD proposed. The other methods are single points on that structure. The electrodes are strained onto the film, by amounts and in cells that can differ between members. An alloy is one ordered arrangement. A stack with an electrode of pure Fe, Co or Ni has collinear spin, and any other has no spin, even if it's magnetic. A barrier is the distance from the Fermi level to the film's band edge, extrapolated to its outermost cations along the straight line of the electrostatic potential at its middle's atoms, whose slope is the field. In a polar (001) fluorite that line is fitted with a tail from each face, which falls to 31% a plane, so its field is the one that the middle would have without the faces' distortions. A cubic electrode on a perovskite starts from one registry in both polarities, and otherwise each polarity has its own lowest interfaces. A change in their bonding can outweigh the imperfect screening, and reverse the sign. The barriers' changes on switching also miss our mark. Eight are a mean of 0.7 eV (130%) from measured ones, which is worse than guessing no change. SrRuO₃'s screening length on BaTiO₃ is 2.1 and 3.4 times two measured ones. An electrode twice as thick moved two stacks' changes by 0.05 eV (14 and 10%). Faces of nearly the same energy can have very different barriers, and the search can miss a lower one. Between HfO₂, Hf₀.₅Zr₀.₅O₂ and ZrO₂ on one electrode, beyond the usual shift between those films, 30% of the barriers differed by over 0.25 eV (14% of their mean), and the worst by 2.5 eV, which can reverse the change on switching. So such a difference may come from the face that was found, and not from the film or electrode."]}]}